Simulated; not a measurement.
{"formula": "La2NiPt4Sn3", "space_group": "P-4m2", "property": "plasma frequency and Fermi velocity", "method": {"name": "r²SCAN", "program": "The DFT code and BoltzTraP2 26.3.1", "known_error": "In our tests on 28 metals, its plasma frequencies missed the measured ones by 13% in the median and were mostly too high, most of all in the magnets Fe and FeSn, at 1.7 and 2.6 times the measured."}, "notes": ["BoltzTraP2 interpolated the bands from 616 irreducible k-points. The sums over the Fermi surface are at 300 K, without spin–orbit coupling. The plasma frequency is Drude's, unscreened. All electrons are taken to have one mean free path λ, which isn't calculated. Correlations that make electrons heavier are left out.", "These are the figures of the magnetic order that is given, and can change much with that order."], "caution": "The crystal's structure or ground state is in some doubt; see the notes after the results.", "structure": {"cell": {"a": 4.475, "c": 10.782}, "sites": [["La", "2g", 0, 0.5, 0.2358], ["Ni", "1a", 0, 0, 0], ["Pt", "1c", 0.5, 0.5, 0.5], ["Pt", "1d", 0, 0, 0.5], ["Pt", "2g", 0, 0.5, 0.8733], ["Sn", "1b", 0.5, 0.5, 0], ["Sn", "2g", 0, 0.5, 0.6322]], "relaxed_in": "r²SCAN", "starting_structure": "a calculated one from the Alexandria database"}, "values": {"plasma_frequency_eV": 3.76, "rms_fermi_velocity_1e5_m_per_s": 4.06, "resistivity_times_mean_free_path_1e-16_ohm_m2": 15.3, "lowest_plasma_frequency_eV": 2.11, "highest_plasma_frequency_eV": 4.35, "resistivity_times_mean_free_path_along_best_axis_1e-16_ohm_m2": 11.6, "resistivity_times_mean_free_path_along_worst_axis_1e-16_ohm_m2": 41.6, "spin_polarisation_of_current_percent": 6}, "ground_state": {"method": "r²SCAN", "program": "dft", "energy_above_hull_meV_per_atom": 92, "magnetic_order": "ferromagnetic", "kind_of_order_is_decided_in_this_method": false}, "notes_on_the_results": {"notes": ["The plasma frequency is 4.35 eV in the ab plane and 2.11 along c, with a root mean square of 3.76.", "The resistivity times λ is 11.6 × 10⁻¹⁶ Ω m² in the ab plane and 41.6 along c, with a harmonic mean of 15.3.", "The mean plasma frequency is 2.74 eV for the majority spin and 2.57 eV for the minority spin, which add in squares. In these sums the two spins have 0.30 and 0.41 states per eV and atom, with root-mean-square velocities of 4.55 and 3.66 × 10⁵ m/s. With one relaxation time, the current's spin polarisation is 6%, in favour of the majority spin.", "The remaining notes are on the crystal's structure and ground state.", "The magnetic order is undecided, since the lowest states are too close to rank with confidence. DFT often gives a metal weak moments that the real one lacks, so this one's may not be real."]}, "run_times": {"this_property": ["r²SCAN single point with band energies, 8 runs (10 atoms, 512 k-points, spin-polarised): from 32 s (bands at 105 k-points) to 1.9 min (bands at 320 k-points) on 16 vCPUs, summing to 9.6 min.", "BoltzTraP2, band interpolation and Boltzmann transport, 4 runs (10 atoms): from 6 s (16 bands, 252 irreducible k-points) to 11 s (16 bands, 616 irreducible k-points) on 4 vCPUs (AMD EPYC), summing to 31 s.", "Together these used 2.6 vCPU-hours."]}}